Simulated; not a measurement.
{"material": "amorphous SiO₂/largely crystalline HfO₂ with an oxide layer of 75% Ta and 25% Dy", "family": "dipole layers between amorphous silica and largely crystalline hafnia", "design": {"dopant": "Dy", "codopant": "Ta", "share": 75}, "added_cations_1e14_per_cm2": {"Dy": 1.81, "Ta": 5.44}, "method": "Learned potentials made this structure. NEP89 quenched the two films, and PET-MAD relaxed them, and then, with every mass set to 25 u, melted the middle of the stack at 5000 K, held it at 3200 K for 4.5 ps, cooled it to 1400 K in 9 ps and then to 100 K, and relaxed it. r²SCAN in our DFT code at 500 eV (PAW, Γ point, dipole correction) then relaxed it for up to 12 steps, towards 0.12 eV/Å. Atoms tagged 0 stayed where the potentials put them, and those tagged 2 moved as one body. The undoped stacks' and crystalline oxides' values were calculated beforehand in our DFT code, with the same PAW files. A threshold shift is the vacuum step of a blank, which is the same stack with a layer of HfO₂, less this stack's. The learned potential is poor for open 4f shells, so it melted Y in place of Dy, and only the DFT relaxation tells the two apart. There Dy is trivalent, with its 4f electrons held in the core, so their levels are left out of the gap.", "check_against_measurements": "This method missed its check: for six elements, differences between mean shifts were 0.32 V off, where 0.25 was allowed and predicting no change gives 0.44. That supports a large change's direction, and not its size. The other quantities are unchecked. Measured with Dy alone, in other stacks: about −0.25 V from a 1 nm cap, of which an unknown share reached the interface (Van Elshocht et al., Journal of Vacuum Science and Technology B 27, 209, 2009).", "limits": "There is no silicon channel, gate metal or fixed charge, and the layer was put at the interface by hand. The potentials have no explicit long-range electrostatics. PET-MAD's energies favour large dipoles more than r²SCAN's do, so it probably exaggerates differences between layers. The slab's free faces can set its gap. The melt's height is fixed by an assumed volume for each oxide, which the added thickness mostly repeats.", "note": "This is one small glass. Its step scatters from glass to glass by 0.6 to 1.2 V, depending on the layer, so only the mean of many is a prediction. A state's shares are as our DFT code divides it among the atoms, and another division would give other shares.", "caution": "Some of these results are doubtful; see the notes after them.", "zero_of_the_shifts": "The blank only adds HfO₂ to HfO₂, which should shift nothing, yet its vacuum step lies 0.26 ± 0.05 V from that of the stack with no layer, for an unknown cause. So the zero of these shifts is unsure by about that much, and those from the blank were mostly more negative than the measured ones. This layer's mean shift is negative from the blank and positive from the stack with no layer, so the calculation doesn't show which way it moves a threshold.", "threshold_shift_of_all_cells_V": {"mean": -0.129, "standard_error": 0.079, "cells": 127, "mean_from_the_stack_with_no_layer": 0.136}, "r2SCAN": {"vacuum_step_hafnia_less_silica_eV": -1.012, "slab_gap_eV": 3.66, "highest_filled_state_shares": {"O": 0.94, "Si": 0.0, "Hf": 0.06, "Ta": 0.0, "Dy": 0.0}, "lowest_empty_state_shares": {"O": 0.37, "Si": 0.01, "Hf": 0.02, "Ta": 0.6, "Dy": 0.01}, "threshold_shift_V": -1.374, "largest_force_left_eV_per_angstrom": 0.078, "dopants": {"Dy": {"effective_coordination_number": 6.95, "oxygen_bond_angstrom": 2.314, "share_of_its_oxygens_on_Si": 0.14, "share_of_its_oxygens_on_Hf": 0.71}, "Ta": {"effective_coordination_number": 4.79, "oxygen_bond_angstrom": 1.93, "share_of_its_oxygens_on_Si": 0.22, "share_of_its_oxygens_on_Hf": 0.56}}, "Si_O_Si_bridges": 45, "oxygens_on_one_Si": 6, "O_O_bonds": 0}, "structure_from_the_learned_potentials": {"cell_angstrom": [10.5, 10.5, 30.0], "elements": "O Si Si Si O O O Si O O O Si Si O Si O Si Si Si O Si O O Si O O O Si Si O O O O O Si O O Si O O Si O O O O Si O O Si O O O O Si O Si O O O Si Si O O Si O O O O O O O O Hf O O Hf O O O O Hf O O Hf Hf O Hf O O O Hf O Hf O O O O O Hf O Hf O O O Hf O O Hf O O Hf Hf O O Hf O O O O Hf Hf O O O O Hf O Hf O O Hf O O O Hf O O O Hf O Hf O O Hf Ta O Ta O O O O O O O O O Ta O Ta O O O Dy Dy O O O O Ta Ta", "tags": "11100011111001000110111001011001110001011000001100101011000001110010000121212211121221122211111221212111221211112122221122111122221211222222112111111111111111111111111111", "positions_angstrom": [[3.755, 3.484, 12.321], [3.453, 4.759, 11.37], [6.69, 6.993, 9.347], [1.159, 3.825, 6.147], [6.919, 7.622, 6.162], [6.469, 1.469, 6.384], [0.003, 3.975, 9.978], [0.471, 4.314, 11.486], [10.15, 6.182, 14.215], [7.151, 0.633, 11.084], [4.185, 6.131, 11.742], [8.874, 3.632, 6.472], [10.361, 4.846, 8.647], [5.469, 1.632, 12.932], [3.841, 4.795, 5.95], [1.033, 4.197, 7.733], [7.846, 0.888, 7.061], [8.191, 1.365, 10.079], [3.263, 10.091, 10.361], [4.77, 3.497, 5.551], [7.985, 4.51, 11.095], [9.757, 0.892, 10.235], [0.171, 1.32, 14.153], [8.081, 8.376, 7.046], [1.217, 0.791, 8.383], [9.488, 4.97, 11.919], [1.856, 8.238, 7.564], [6.868, 0.845, 12.662], [0.451, 0.002, 9.565], [8.982, 2.022, 6.765], [10.392, 9.069, 9.016], [7.252, 4.592, 12.54], [6.0, 7.641, 10.655], [5.038, 7.563, 15.887], [2.26, 1.358, 7.281], [3.602, 4.779, 7.55], [3.718, 9.927, 8.774], [9.143, 1.817, 14.401], [2.317, 4.683, 5.358], [8.033, 3.01, 10.394], [3.97, 1.865, 12.369], [7.567, 8.204, 8.606], [1.594, 2.268, 6.132], [10.159, 4.002, 5.52], [4.715, 6.122, 5.629], [6.066, 3.047, 6.435], [1.855, 5.142, 11.397], [3.705, 8.745, 11.128], [0.318, 7.854, 8.04], [0.245, 6.421, 8.813], [1.651, 10.194, 10.607], [8.157, 9.908, 6.505], [2.725, 1.418, 13.335], [4.162, 3.597, 8.492], [0.774, 3.032, 12.387], [4.758, 7.658, 11.713], [7.372, 3.883, 5.91], [3.384, 2.216, 8.093], [7.768, 0.681, 8.647], [3.17, 9.232, 7.398], [5.41, 7.195, 6.639], [3.996, 4.16, 9.966], [7.533, 5.667, 9.996], [1.398, 2.288, 13.702], [5.585, 6.609, 8.154], [2.811, 0.039, 6.504], [3.881, 0.972, 10.997], [9.612, 7.793, 6.919], [8.996, 4.578, 7.795], [4.389, 8.449, 6.707], [5.712, 3.369, 8.006], [6.83, 10.01, 13.531], [4.255, 10.478, 24.213], [2.012, 6.841, 18.866], [5.727, 10.479, 22.828], [3.418, 0.157, 20.601], [2.962, 8.735, 24.586], [8.247, 6.977, 22.634], [8.622, 5.339, 16.113], [7.099, 8.741, 21.041], [0.598, 1.602, 19.155], [8.25, 3.478, 22.635], [0.046, 10.095, 18.288], [4.255, 3.478, 24.216], [6.839, 5.231, 23.12], [4.41, 8.803, 20.817], [3.507, 6.897, 17.031], [5.722, 6.979, 22.826], [0.156, 1.728, 24.636], [0.155, 8.729, 24.639], [8.75, 10.152, 17.187], [9.595, 8.76, 20.556], [0.648, 5.142, 19.406], [4.45, 1.713, 20.918], [7.582, 3.936, 18.779], [3.001, 10.479, 22.628], [5.403, 8.727, 24.641], [2.075, 3.446, 18.902], [9.507, 3.478, 24.216], [1.846, 8.712, 20.836], [1.588, 5.232, 23.114], [7.556, 9.675, 18.714], [0.566, 2.231, 17.141], [8.628, 1.146, 15.783], [1.592, 1.73, 23.113], [0.471, 6.981, 22.823], [9.651, 5.195, 20.856], [6.842, 1.728, 23.121], [7.234, 1.728, 20.965], [1.884, 1.73, 20.929], [5.91, 8.649, 19.435], [8.521, 6.901, 20.538], [5.727, 3.479, 22.829], [9.972, 6.797, 18.997], [1.591, 8.731, 23.112], [0.476, 10.48, 22.823], [0.153, 5.23, 24.639], [5.4, 5.23, 24.642], [9.808, 1.474, 20.758], [3.439, 3.391, 20.501], [9.505, 6.979, 24.216], [8.253, 10.472, 22.636], [4.454, 5.319, 20.547], [7.125, 6.962, 19.02], [4.891, 3.398, 19.051], [8.374, 0.124, 20.458], [2.999, 3.481, 22.632], [9.51, 10.476, 24.215], [8.213, 5.231, 24.59], [8.216, 1.731, 24.591], [0.606, 8.468, 19.264], [2.959, 5.234, 24.585], [2.413, 0.481, 18.814], [7.102, 5.152, 20.946], [6.84, 8.729, 23.119], [2.995, 6.988, 22.63], [0.474, 3.481, 22.824], [2.963, 1.731, 24.585], [4.252, 6.98, 24.214], [5.403, 1.728, 24.642], [3.294, 7.008, 20.512], [0.458, 4.915, 17.18], [8.213, 8.728, 24.592], [8.507, 3.374, 20.556], [5.93, 4.905, 19.142], [8.186, 1.649, 13.135], [5.751, 9.034, 14.797], [9.062, 3.42, 14.698], [7.337, 6.631, 14.367], [4.915, 10.319, 18.654], [8.782, 1.314, 18.429], [3.294, 1.91, 16.72], [3.165, 4.93, 16.833], [10.068, 3.433, 19.198], [5.061, 8.126, 13.219], [1.735, 7.009, 15.935], [10.495, 6.492, 16.078], [2.855, 8.953, 17.149], [3.667, 0.084, 17.294], [9.552, 8.032, 16.664], [4.515, 7.294, 18.798], [1.931, 5.252, 20.969], [9.051, 3.229, 17.144], [7.176, 6.882, 16.658], [7.192, 9.099, 16.073], [4.66, 10.317, 15.573], [5.711, 5.45, 17.383], [1.725, 3.362, 14.868], [8.47, 5.264, 14.013], [2.126, 3.383, 16.763]]}, "structure_after_r2SCAN": {"cell_angstrom": [10.5, 10.5, 30.0], "elements": "O Si Si Si O O O Si O O O Si Si O Si O Si Si Si O Si O O Si O O O Si Si O O O O O Si O O Si O O Si O O O O Si O O Si O O O O Si O Si O O O Si Si O O Si O O O O O O O O Hf O O Hf O O O O Hf O O Hf Hf O Hf O O O Hf O Hf O O O O O Hf O Hf O O O Hf O O Hf O O Hf Hf O O Hf O O O O Hf Hf O O O O Hf O Hf O O Hf O O O Hf O O O Hf O Hf O O Hf Ta O Ta O O O O O O O O O Ta O Ta O O O Dy Dy O O O O Ta Ta", "tags": "11100011111001000110111001011001110001011000001100101011000001110010000121212211121221122211111221212111221211112122221122111122221211222222112111111111111111111111111111", "positions_angstrom": [[3.748, 3.396, 12.333], [3.407, 4.663, 11.383], [6.701, 6.974, 9.337], [1.159, 3.825, 6.147], [6.919, 7.622, 6.162], [6.469, 1.469, 6.384], [-0.016, 3.949, 9.957], [0.429, 4.21, 11.482], [10.153, 5.966, 14.177], [7.096, 0.56, 11.031], [4.141, 6.048, 11.655], [8.874, 3.632, 6.472], [10.361, 4.846, 8.647], [5.448, 1.511, 12.942], [3.841, 4.795, 5.95], [1.033, 4.197, 7.733], [7.846, 0.888, 7.061], [8.175, 1.314, 10.088], [3.263, 10.053, 10.353], [4.77, 3.497, 5.551], [7.947, 4.441, 11.068], [9.747, 0.86, 10.25], [0.147, 1.113, 14.038], [8.081, 8.376, 7.046], [1.217, 0.791, 8.383], [9.447, 4.866, 11.913], [1.856, 8.238, 7.564], [6.812, 0.683, 12.616], [0.453, -0.003, 9.568], [8.982, 2.022, 6.765], [10.392, 9.069, 9.016], [7.205, 4.452, 12.503], [5.989, 7.591, 10.644], [5.055, 7.329, 15.841], [2.26, 1.358, 7.281], [3.602, 4.779, 7.55], [3.718, 9.927, 8.774], [9.13, 1.615, 14.329], [2.317, 4.683, 5.358], [8.011, 2.955, 10.363], [3.967, 1.775, 12.354], [7.567, 8.204, 8.606], [1.594, 2.268, 6.132], [10.159, 4.002, 5.52], [4.715, 6.122, 5.629], [6.066, 3.047, 6.435], [1.812, 5.04, 11.456], [3.685, 8.686, 11.095], [0.318, 7.854, 8.04], [0.245, 6.421, 8.813], [1.655, 10.178, 10.603], [8.157, 9.908, 6.505], [2.69, 1.273, 13.236], [4.162, 3.597, 8.492], [0.716, 2.878, 12.307], [4.713, 7.564, 11.654], [7.372, 3.883, 5.91], [3.384, 2.216, 8.093], [7.768, 0.681, 8.647], [3.17, 9.232, 7.398], [5.41, 7.195, 6.639], [3.932, 4.079, 9.975], [7.532, 5.634, 9.987], [1.352, 2.113, 13.608], [5.585, 6.609, 8.154], [2.811, 0.039, 6.504], [3.917, 0.924, 10.958], [9.612, 7.793, 6.919], [8.996, 4.578, 7.795], [4.389, 8.449, 6.707], [5.712, 3.369, 8.006], [6.755, 9.808, 13.409], [4.344, 10.184, 24.09], [2.074, 6.545, 18.749], [5.816, 10.185, 22.705], [3.493, -0.132, 20.485], [3.052, 8.441, 24.462], [8.337, 6.683, 22.511], [8.61, 5.114, 16.05], [7.182, 8.44, 20.916], [0.65, 1.318, 19.038], [8.34, 3.184, 22.512], [0.106, 9.814, 18.168], [4.344, 3.184, 24.093], [6.928, 4.937, 22.996], [4.492, 8.513, 20.725], [3.486, 6.657, 16.938], [5.812, 6.685, 22.703], [0.245, 1.434, 24.513], [0.245, 8.436, 24.515], [8.788, 9.886, 17.078], [9.675, 8.463, 20.418], [0.705, 4.855, 19.293], [4.518, 1.424, 20.797], [7.635, 3.612, 18.669], [3.091, 10.185, 22.504], [5.492, 8.433, 24.518], [2.124, 3.19, 18.775], [9.596, 3.184, 24.093], [1.926, 8.426, 20.692], [1.678, 4.939, 22.991], [7.607, 9.392, 18.601], [0.607, 1.959, 17.034], [8.648, 0.934, 15.714], [1.682, 1.436, 22.99], [0.56, 6.688, 22.7], [9.728, 4.934, 20.728], [6.932, 1.434, 22.998], [7.315, 1.437, 20.844], [1.962, 1.468, 20.808], [5.965, 8.37, 19.33], [8.587, 6.623, 20.406], [5.816, 3.185, 22.706], [10.029, 6.517, 18.825], [1.68, 8.437, 22.988], [0.565, 10.186, 22.699], [0.243, 4.936, 24.516], [5.49, 4.936, 24.519], [9.891, 1.17, 20.653], [3.496, 3.099, 20.381], [9.594, 6.685, 24.092], [8.342, 10.178, 22.512], [4.534, 5.04, 20.414], [7.161, 6.676, 18.922], [4.922, 3.102, 18.913], [8.453, -0.162, 20.339], [3.089, 3.187, 22.509], [9.599, 10.182, 24.092], [8.303, 4.937, 24.466], [8.305, 1.437, 24.467], [0.673, 8.189, 19.13], [3.049, 4.941, 24.462], [2.47, 0.246, 18.71], [7.18, 4.846, 20.818], [6.93, 8.435, 22.996], [3.085, 6.694, 22.506], [0.564, 3.187, 22.7], [3.053, 1.438, 24.461], [4.341, 6.687, 24.091], [5.493, 1.434, 24.518], [3.369, 6.72, 20.394], [0.472, 4.623, 17.071], [8.303, 8.434, 24.469], [8.568, 3.085, 20.445], [5.986, 4.592, 19.015], [8.152, 1.44, 13.088], [5.753, 8.799, 14.725], [9.056, 3.216, 14.619], [7.365, 6.492, 14.31], [4.949, 10.021, 18.527], [8.854, 1.024, 18.344], [3.328, 1.666, 16.589], [3.193, 4.691, 16.703], [10.122, 3.144, 19.099], [4.991, 7.929, 13.181], [1.705, 6.778, 15.875], [10.476, 6.244, 16.042], [2.839, 8.712, 17.086], [3.682, -0.165, 17.194], [9.525, 7.806, 16.563], [4.56, 7.034, 18.67], [2.01, 4.964, 20.844], [9.086, 2.955, 17.058], [7.178, 6.668, 16.587], [7.202, 8.902, 15.982], [4.633, 10.067, 15.458], [5.791, 5.14, 17.266], [1.685, 3.174, 14.778], [8.458, 5.081, 13.97], [2.156, 3.133, 16.66]]}, "notes_on_the_results": {"known_limit": "Where our DFT code holds a lanthanide's 4f shell in the core, it uses pslibrary's PAW files with an added f projector. That projector was set by agreement with VASP, so a repeat in VASP isn't wholly independent. "}, "run_times": ["melt and quench of 2 cells with the learned potential PET-MAD, 64 runs (170 atoms): 2,599 to 6,915 s each on 4 vCPUs (AMD EPYC, Intel Xeon).", "r²SCAN relaxation in our DFT code, 128 runs (170 atoms): 125 to 1,267 s each on 16 vCPUs (AMD EPYC, Intel Xeon).", "HSE06 single point in our DFT code, 4 runs (170 atoms): 543 to 1,200 s each on 16 vCPUs (AMD EPYC, Intel Xeon)."]}